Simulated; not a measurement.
{"formula": "Sr6Ga2Sn", "space_group": "Immm", "property": "Bader charges", "method": {"name": "r²SCAN, with Bader's analysis of the density", "program": "our DFT code", "known_error": "In our tests on over 100 crystals, our DFT code's and VASP's mean charges of an element differed by 0.01 e in the median, and by about 0.3 e at most, in perchlorates, where our DFT code's match a calculation with all the electrons."}, "notes": ["Sites are numbered by element in the order of the structure's list, and are given only where an element's atoms differ by 0.05 e or more.", "A Bader charge is not an oxidation state: in a salt it's usually smaller, and in an alloy it also counts how the atoms share the space.", "Our own script averages the atoms' charges, and gives any maximum of the density on a bond between two like atoms of a non-metal or metalloid to those atoms.", "The values leave out spin–orbit coupling."], "caution": "Some of these results are doubtful; see the notes after them.", "values": {"mean_charges_e": null}, "structure": {"cell": {"a": 10.558, "b": 11.081, "c": 11.662}, "sites": [["Sr", "8l", 0, 0.3107, 0.2452], ["Sr", "8m", 0.1832, 0, 0.1626], ["Sr", "8n", 0.2756, 0.3224, 0], ["Ga", "4g", 0, 0.1727, 0], ["Ga", "4i", 0, 0, 0.3915], ["Sn", "2b", 0, 0.5, 0.5], ["Sn", "2d", 0.5, 0, 0.5]], "relaxed_in": "r²SCAN", "starting_structure": "a calculated one from the Alexandria database"}, "ground_state": {"method": "r²SCAN", "program": "our DFT code", "energy_above_hull_meV_per_atom": 51, "magnetic_order": "ferromagnetic", "kind_of_order_is_decided_in_this_method": false}, "notes_on_the_results": {"notes": ["A run for this analysis departs from the ground state's: a moment differs by 0.50 μB. So one of the two isn't converged, or they are in different states. For that reason its figures, which follow, don't count as the crystal's values.", "Bader charges, in e, as each element's mean: Sr +1.08, Ga −2.04 and Sn −2.42.", "Where an element's atoms differ, their charges by site are: Sr1 +0.88, Sr2 +1.15, Sr3 +1.22, Ga1 −2.23, Ga2 −1.85, Sn1 −2.66 and Sn2 −2.17.", "The atoms' regions have mean volumes, in Å³, of: Sr 28.6, Ga 49.8 and Sn 69.9.", "The remaining notes are on the crystal's structure and ground state.", "The magnetic order is undecided, since a rougher run with opposed spins, which are slight within the atomic spheres, ended near or below parallel spins and wasn't followed up. DFT often gives a metal weak moments that the real one lacks, so this one's may not be real."]}, "run_times": {"this_property": ["Our DFT code, r²SCAN single point with Bader charges, 2 runs (18 atoms, 5×5×5 k-mesh, spin-polarised): 94 s to 2.8 min each on 16 vCPUs."]}}